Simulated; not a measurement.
{"formula": "LiMnO2", "space_group": "Pmmn", "property": "Bader charges", "method": {"name": "r²SCAN+U (U = 1.7 eV on Mn), with Bader's analysis of the density", "program": "our DFT code", "known_error": "In our tests on over 100 crystals, our DFT code's and VASP's mean charges of an element differed by 0.01 e in the median, and by about 0.3 e at most, in perchlorates, where our DFT code's match a calculation with all the electrons."}, "notes": ["A Bader charge is not an oxidation state: in a salt it's usually smaller, and in an alloy it also counts how the atoms share the space.", "Our own script averages the atoms' charges, and gives any maximum of the density on a bond between two like atoms of a non-metal or metalloid to those atoms.", "The remaining notes are on the crystal's structure and ground state.", "A real form can lie above another if it is made at high pressure or temperature. DFT can also misrank two forms, as r²SCAN puts rutile above anatase, and hcp Co above bcc.", "In our tests on oxides, the gap in r²SCAN with a U missed measured ones by 0.5 eV on average, and was about as often too wide as too narrow.", "r²SCAN+U can choose the wrong magnetic order, or give one to a crystal that really has none."], "values": {"mean_charges_e": {"Li": 0.91, "Mn": 1.77, "O": -1.34}, "mean_basin_volumes_Å3": {"Li": 3.0, "Mn": 7.8, "O": 13.0}}, "structure": {"origin_choice": 2, "cell": {"a": 2.81, "b": 4.575, "c": 5.731}, "sites": [["Li", "2a", 0.25, 0.25, 0.1169], ["Mn", "2a", 0.25, 0.25, 0.6354], ["O", "2b", 0.25, 0.75, 0.1402], ["O", "2b", 0.25, 0.75, 0.6]], "relaxed_in": "r²SCAN+U (U = 1.7 eV on Mn)", "starting_structure": "a measured one from the Crystallography Open Database"}, "ground_state": {"method": "r²SCAN+U", "program": "our DFT code", "energy_above_hull_meV_per_atom": 10, "magnetic_order": "antiferromagnetic"}, "notes_on_the_results": {"notes": ["The remaining notes are on the crystal's structure and ground state.", "The crystal lies 10 meV per atom above another structure of this formula, one built by analogy with a form of LiDyO₂, in space group P2_1/c."]}, "run_times": {"this_property": ["Our DFT code, r²SCAN+U single point with Bader charges (16 atoms, 256 k-points, spin-polarised): 22 s on 16 vCPUs (AMD EPYC)."]}}